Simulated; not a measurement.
{"formula": "MgWO4", "space_group": "P2/c", "property": "phonon spectrum", "method": {"name": "harmonic phonons by finite displacements in r²SCAN", "program": "The DFT code for the forces and phonopy 4.13 for the dynamical matrices, with our own scripts for the force constants, their interpolation and the sums", "known_error": "In our tests of r²SCAN on insulators without moments, the highest optical frequency at Γ, without any longitudinal shift, was typically 1.3% from the measured one (91 crystals) and the entropy at 298 K 1.2% (62), with nine in ten within about 6 and 4%, but one soft polar mode was 30% too low. Those tests had phonopy's usual interpolation, and not this one, which hasn't been tested against measurement. It's least sure for the softest sound waves, which it can make too stiff or too soft, and so for the displacements, above all in layers, chains or molecules."}, "notes": ["The force constants are from frozen waves at 10 distinct wavevectors, on a superlattice that is at least 13 Å across.", "The LO–TO splitting is from Born charges and ε∞ found by perturbation theory with r²SCAN.", "The optical frequencies at Γ are without the shift of the longitudinal modes.", "The sums over the modes are given whether or not the crystal survives to each temperature, and leave out anharmonicity and thermal expansion.", "An instability between the calculated wavevectors could be missed, as could a weak one to a uniform strain.", "The Debye temperature is that of a Debye spectrum with the same mean frequency, and can lie far from the usual one, which rests on the sound waves.", "Wavevectors q are in the reciprocal axes of the conventional cell.", "The values leave out spin–orbit coupling.", "The remaining notes are on the crystal's structure and ground state.", "In a wide-gap oxide of Ti, V, Nb, Ta, Mo or W, the gap in r²SCAN is typically 0 to 15% below the measured edge of absorption, by our tests."], "caution": "The crystal's structure or ground state is in some doubt; see the notes after the results.", "values": {"has_imaginary_modes": false, "highest_frequency_cm-1": 929, "optical_frequencies_at_gamma_cm-1": [98, 153, 186, 197, 220, 245, 268, 269, 277, 284, 300, 302, 318, 338, 348, 355, 360, 365, 396, 425, 446, 468, 507, 514, 552, 569, 678, 683, 717, 785, 813, 874, 921], "highest_longitudinal_frequency_at_gamma_cm-1": 924, "frequencies_at_zone_boundary_cm-1": {"q = (0, 1/2, 0)": [43, 79, 95, 120, 147, 164, 214, 245, 256, 269, 270, 282, 289, 291, 303, 305, 333, 353, 375, 376, 406, 414, 418, 452, 454, 500, 535, 560, 574, 680, 721, 770, 781, 806, 916, 929], "q = (1/2, 0, 0)": [84, 87, 89, 138, 158, 192, 213, 220, 236, 267, 270, 276, 280, 297, 303, 307, 317, 346, 349, 359, 394, 414, 447, 462, 466, 472, 523, 560, 632, 689, 692, 696, 776, 890, 894, 920], "q = (1/2, 1/2, 0)": [92, 98, 102, 108, 158, 202, 206, 236, 258, 259, 267, 275, 292, 296, 300, 327, 327, 338, 347, 362, 386, 415, 425, 440, 469, 494, 505, 566, 642, 689, 693, 701, 788, 868, 896, 917], "q = (0, 0, 1/2)": [94, 94, 129, 129, 160, 160, 221, 221, 244, 244, 266, 266, 287, 287, 327, 327, 343, 343, 361, 361, 385, 385, 442, 442, 476, 476, 543, 543, 681, 681, 718, 718, 837, 837, 895, 895], "q = (0, 1/2, 1/2)": [100, 100, 131, 131, 184, 184, 219, 219, 249, 249, 264, 264, 295, 295, 300, 300, 344, 344, 373, 373, 403, 403, 432, 432, 484, 484, 542, 542, 671, 671, 714, 714, 814, 814, 907, 907], "q = (1/2, 0, 1/2)": [101, 101, 115, 115, 173, 173, 204, 204, 251, 251, 274, 274, 288, 288, 322, 322, 343, 343, 356, 356, 400, 400, 445, 445, 462, 462, 551, 551, 642, 642, 718, 718, 830, 830, 902, 902], "q = (1/2, 1/2, 1/2)": [102, 102, 124, 124, 167, 167, 214, 214, 244, 244, 275, 275, 289, 289, 325, 325, 348, 348, 377, 377, 394, 394, 418, 418, 490, 490, 538, 538, 632, 632, 732, 732, 822, 822, 900, 900]}, "dispersion_cm-1": {"(ζ, 0, 0)": {"ζ = 0": [0, 0, 0, 98, 153, 186, 204, 220, 247, 268, 269, 284, 294, 300, 312, 318, 338, 348, 360, 365, 396, 419, 425, 446, 489, 507, 514, 552, 598, 678, 683, 717, 813, 874, 903, 921], "ζ = 1/4*": [47, 60, 95, 99, 151, 190, 216, 217, 239, 268, 271, 277, 286, 305, 309, 319, 320, 332, 356, 384, 387, 406, 448, 449, 477, 489, 519, 555, 614, 684, 687, 709, 792, 885, 896, 924], "ζ = 1/2": [84, 87, 89, 138, 158, 192, 213, 220, 236, 267, 270, 276, 280, 297, 303, 307, 317, 346, 349, 359, 394, 414, 447, 462, 466, 472, 523, 560, 632, 689, 692, 696, 776, 890, 894, 920]}, "(0, ζ, 0)": {"ζ = 0": [0, 0, 0, 98, 153, 186, 197, 220, 245, 269, 277, 280, 284, 300, 302, 318, 343, 355, 360, 365, 396, 406, 425, 464, 468, 514, 547, 552, 569, 678, 717, 772, 785, 813, 921, 924], "ζ = 1/4*": [30, 51, 79, 97, 160, 165, 211, 234, 253, 273, 275, 278, 278, 297, 298, 323, 326, 358, 361, 384, 392, 412, 423, 459, 459, 508, 539, 558, 572, 679, 719, 771, 782, 810, 918, 927], "ζ = 1/2": [43, 79, 95, 120, 147, 164, 214, 245, 256, 269, 270, 282, 289, 291, 303, 305, 333, 353, 375, 376, 406, 414, 418, 452, 454, 500, 535, 560, 574, 680, 721, 770, 781, 806, 916, 929]}, "(0, 0, ζ)": {"ζ = 0": [0, 0, 0, 98, 153, 186, 197, 220, 268, 269, 272, 278, 284, 300, 318, 337, 338, 348, 360, 365, 396, 410, 425, 446, 469, 507, 514, 552, 678, 683, 717, 723, 813, 852, 874, 921], "ζ = 1/4*": [57, 60, 100, 121, 153, 178, 198, 219, 245, 262, 278, 278, 292, 296, 311, 327, 338, 357, 357, 366, 386, 406, 425, 445, 470, 493, 528, 551, 673, 699, 704, 725, 821, 847, 879, 914], "ζ = 1/2": [94, 94, 129, 129, 160, 160, 221, 221, 244, 244, 266, 266, 287, 287, 327, 327, 343, 343, 361, 361, 385, 385, 442, 442, 476, 476, 543, 543, 681, 681, 718, 718, 837, 837, 895, 895]}}, "density_of_states": {"bin_width_cm-1": 50, "percent_of_modes": [0, 5, 5, 6, 8, 13, 11, 9, 8, 6, 4, 3, 2, 4, 5, 2, 2, 3, 4]}, "mean_frequency_cm-1": 410, "mean_frequency_by_element_cm-1": {"Mg": 303, "W": 197, "O": 490}, "debye_temperature_of_the_mean_frequency_K": 786, "widest_gap_cm-1": 0, "zero_point_energy_meV_per_atom": 76.2, "vibrational_free_energy_meV_per_atom": {"50 K": 76, "100 K": 75, "200 K": 68, "298 K": 54, "600 K": -23, "1000 K": -178}, "vibrational_entropy_J_per_K_mol_atoms": {"50 K": 0.9, "100 K": 3.5, "200 K": 10.4, "298 K": 16.7, "600 K": 31.1, "1000 K": 43.1}, "isochoric_heat_capacity_J_per_K_mol_atoms": {"50 K": 2.0, "100 K": 6.3, "200 K": 13.7, "298 K": 17.9, "600 K": 22.6, "1000 K": 24.0}, "isochoric_specific_heat_at_298_K_J_per_g_K": 0.395, "mean_on_site_force_constant_N_per_m": {"Mg": 143, "W": 776, "O": 273}, "rms_displacement_along_one_axis_at_298_K_Å": {"Mg": 0.076, "W": 0.058, "O": 0.075}, "rms_displacement_along_one_axis_at_0_K_Å": {"Mg": 0.051, "W": 0.027, "O": 0.053}, "rms_displacement_by_axis_at_298_K_Å": {"Mg": {"a": 0.074, "b": 0.08, "c": 0.072}, "W": {"a": 0.064, "b": 0.056, "c": 0.052}, "O": {"a": 0.075, "b": 0.076, "c": 0.073}}}, "measured": ["The measured highest Raman-active phonon that isn't an LO mode is 917 cm⁻¹, by Raman scattering, on a single crystal (Krutyak et al., 2020).", "A measured frequency includes anharmonicity, which a harmonic one leaves out, and a mode that the measurement doesn't see can lie higher.", "Measured: heat capacity 109 J/(mol K), or 18.1 J/(K·mol of atoms) (296.01 K).", "Measured: heat capacity 109 J/(mol K) (296.01 K).", "Measured: heat capacity 26.14 cal/(mol K) (298 K).", "Measured: highest zone-centre phonon 916.8 cm⁻¹ (wolframite, single crystal, Raman scattering).", "Measured: highest zone-centre phonon 916.8 cm⁻¹ (wolframite, highest Raman-active mode (Ag); infrared modes not listed, Raman spectroscopy).", "Measured: standard entropy 101.2 J/(mol K) (monoclinic, 298 K).", "Measured: standard entropy 101 J/(mol K) (monoclinic, 298 K).", "Measured: standard entropy 101.17 J/(mol K), or 16.862 J/(K·mol of atoms) (monoclinic, 298.15 K)."], "structure": {"cell": {"a": 4.685, "b": 5.687, "c": 4.923, "beta": 90.5}, "sites": [["Mg", "2e", 0, 0.1712, 0.25], ["W", "2f", 0.5, 0.6827, 0.25], ["O", "4g", 0.243, 0.1229, 0.5995], ["O", "4g", 0.284, 0.3925, 0.0634]], "relaxed_in": "r²SCAN", "starting_structure": "a measured one from the Crystallography Open Database"}, "ground_state": {"method": "r²SCAN", "program": "dft", "energy_above_hull_meV_per_atom": 0, "magnetic_order": "none"}, "notes_on_the_results": {"notes": ["For the interpolation, each force constant, apart from the dipoles' part, which is summed by Ewald's method, is shared among its pair's periodic images, with weights that fall as the seventh power of their distance, and the shares are then adjusted to meet Born and Huang's conditions of rotational invariance and zero stress. That leaves the modes at the superlattice's own wavevectors as they were calculated.", "The zone's boundary is listed only where a wave doubles the cell. The softest mode there has 82% of its kinetic energy on W and 10% on O, and moves the atoms mostly along a. W moves furthest.", "The spectrum has no gap wider than 6 cm⁻¹.", "The dispersion's lines are in the reciprocal axes of the conventional cell, and run from Γ up to the wave that doubles the primitive cell. A point with * is interpolated, which is least sure for the lowest branches, and can make a real mode imaginary, or an imaginary one real. At ζ = 0 the longitudinal modes have their shift for that direction.", "The remaining notes are on the crystal's structure and ground state.", "Only estimates put some other structures of this formula higher, so one may still be lower. They rest partly on a stored DFT result in the DFT code's r²SCAN, and partly on a structure that a learned potential relaxed, and DFT didn't."]}, "run_times": {"this_property": ["r²SCAN single point, 85 runs: from 8 s (12 atoms, 96 k-points) to 1.9 min (24 atoms, 48 k-points) on 4 vCPUs, summing to 76 min.", "r²SCAN single point, 37 runs (48 atoms, 24 k-points): 19 s to 2.1 min each on 16 vCPUs, summing to 25 min.", "r²SCAN DFPT permittivity and Born charges with their ground state (12 atoms, 72 k-points, 288-point k-mesh for the field's response in a reduced basis): 76 s on 16 vCPUs (Intel Xeon).", "phonopy, phonon spectrum and thermal properties from given force constants (12 atoms): 4 s on 4 vCPUs (AMD EPYC).", "phonopy, phonon spectrum and thermal properties from given force constants (12 atoms): 18 s on 1 vCPU (Intel Xeon).", "phonopy, phonon density of states from given force constants (12 atoms): 5 s on 1 vCPU (Intel Xeon).", "phonopy, phonon dispersion from given force constants (12 atoms): 1 s on 1 vCPU (Intel Xeon).", "Together these used 12 vCPU-hours."]}}